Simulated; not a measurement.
{"formula": "C15H15N5O2", "space_group": "P-1", "property": "effective masses", "method": {"name": "r²SCAN+rVV10 without spin–orbit coupling or phonons, as the bare bands' conductivity masses, averaged over each edge's carriers at 300 K", "program": "The DFT code and BoltzTraP2 26.3.1"}, "notes": ["A carrier's mass is the harmonic mean over directions.", "The distance to the next band is the least at one k-point, among the states within 0.1 eV of the edge.", "Values are capped at 50 mₑ. A heavier mass is only rough, and the interpolation's noise can make it far too light.", "Coordinates of k are in the reciprocal axes of the conventional cell."], "caution": "The crystal's structure or ground state is in some doubt; see the notes after the results.", "structure": {"cell": {"a": 6.945, "b": 9.618, "c": 11.558, "alpha": 111.57, "beta": 95.46, "gamma": 104.32}, "sites": [["C", "2i", 0.0411, 0.2462, 0.0526], ["C", "2i", 0.0584, 0.6938, 0.7445], ["C", "2i", 0.0584, 0.8025, 0.8645], ["C", "2i", 0.0469, 0.465, 0.2904], ["C", "2i", 0.1425, 0.4052, 0.0873], ["C", "2i", 0.169, 0.7467, 0.656], ["C", "2i", 0.1461, 0.5154, 0.2082], ["C", "2i", 0.2528, 0.0237, 0.4974], ["C", "2i", 0.2687, 0.1278, 0.6206], ["C", "2i", 0.2565, 0.9596, 0.267], ["C", "2i", 0.2839, 0.0755, 0.4005], ["C", "2i", 0.32, 0.2886, 0.6494], ["C", "2i", 0.3381, 0.2371, 0.4318], ["C", "2i", 0.3572, 0.344, 0.5551], ["C", "2i", 0.4006, 0.6232, 0.9342], ["H", "2i", 0.0404, 0.1627, 0.959], ["H", "2i", 0.0685, 0.7779, 0.5974], ["H", "2i", 0.0463, 0.5503, 0.3832], ["H", "2i", 0.1438, 0.9249, 0.8939], ["H", "2i", 0.1149, 0.8636, 0.2404], ["H", "2i", 0.2206, 0.6542, 0.5921], ["H", "2i", 0.2124, 0.8989, 0.4749], ["H", "2i", 0.2257, 0.6382, 0.235], ["H", "2i", 0.2426, 0.0869, 0.6952], ["H", "2i", 0.2553, 0.0141, 0.1996], ["H", "2i", 0.3008, 0.8494, 0.709], ["H", "2i", 0.2787, 0.3427, 0.8383], ["H", "2i", 0.3617, 0.2783, 0.3569], ["H", "2i", 0.3787, 0.9055, 0.2556], ["H", "2i", 0.3972, 0.4689, 0.5793], ["O", "2i", 0.4137, 0.1396, 0.9072], ["O", "2i", 0.4544, 0.1555, 0.1007], ["N", "2i", 0.2339, 0.4415, 0.9955], ["N", "2i", 0.3294, 0.3876, 0.7743], ["N", "2i", 0.3222, 0.588, 0.0267], ["N", "2i", 0.3983, 0.5393, 0.8147], ["N", "2i", 0.4837, 0.212, 0.0224]], "relaxed_in": "r²SCAN+rVV10", "starting_structure": "a measured one from the Crystallography Open Database"}, "values": {"electron_mass_mₑ": 10, "electron_masses_by_direction_mₑ": {"along [011]": 3.8, "at 16° from [110]": 48, "at 27° from a": "over 50"}, "electron_density_of_states_mass_mₑ": 10, "effective_density_of_conduction_states_at_300_K_per_cm3": 8.4e+20, "conduction_bottom_at": "near k = (−0.23, 0.1, 0.3)", "distance_to_the_next_conduction_band_eV": 0.16, "hole_mass_mₑ": 5.8, "hole_masses_by_direction_mₑ": {"at 10° from [1−1−1]": 2.5, "at 19° from the normal to the bc plane": 13, "at 15° from [01−1]": 26}, "hole_density_of_states_mass_mₑ": 8.6, "effective_density_of_valence_states_at_300_K_per_cm3": 6.3e+20, "valence_top_at": "near k = (−0.23, 0.1, 0.3)", "distance_to_the_next_valence_band_eV": 0.01}, "ground_state": {"method": "r²SCAN+rVV10", "program": "dft", "energy_above_hull_meV_per_atom": 344, "magnetic_order": "none"}, "notes_on_the_results": {"notes": ["Electrons, whose edge lies at a point near k = (−0.23, 0.1, 0.3): 3.79 mₑ along [011], 48.5 at 16° from [110] and 250 at 27° from a, with a harmonic mean of 10.4. Their density-of-states mass, with all bands and valleys, is 10.3 mₑ. At the edge's own wavevector, the next band lies 0.26 eV higher. Among the states within 0.1 eV of the edge, that vertical distance falls to about 0.16 eV.", "The remaining notes are on the crystal's structure and ground state.", "Its volume ends 7% smaller than in the measured structure from which it began. The calculation leaves out thermal and zero-point expansion.", "In our tests on crystals of molecules, so narrow a gap in r²SCAN+rVV10 was typically 25 to 40% narrower than HSE06's, which may itself be too narrow."], "on_the_method": {"known_error": "We have no test on crystals of molecules or on bands as narrow as its electrons' and holes', whose masses depend strongly on the functional, and whose real carriers often hop as small polarons."}}, "run_times": {"this_property": ["r²SCAN+rVV10 single point with band energies, 6 runs (74 atoms, 18 k-points): from 11 s (bands at 2 k-points) to 69 s (bands at 320 k-points) on 16 vCPUs (AMD EPYC), summing to 4.3 min.", "BoltzTraP2, band interpolation and Boltzmann transport (74 atoms, 6 bands, 507 irreducible k-points): 5 s on 4 vCPUs (AMD EPYC).", "Together these used 70 vCPU-minutes."]}}